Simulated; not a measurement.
{"film": "amorphous InGaZnO₄ (cooled at 3 K/ps)", "defect": "none", "method": "Plane-wave PAW DFT in VASP 6.6.1, with the potentials In_d, Ga_d_GW, Zn, O and H, at 450 eV, in a periodic amorphous cell of about 72 metal atoms, made self-consistent at the one k-point (¼, ¼, ¼). Each run begins with a rough one in PBEsol, which in a charged cell gives a BRMIX warning, as it starts from neutral atoms. Every run is a single point at a structure that r²SCAN relaxed in our DFT code, in a cell that a learned potential had quenched. r²SCAN and LAK are meta-GGAs, and HSE06 is a screened hybrid. A quadrupole coupling, as NMR sees it, is C_Q = eQV_zz/h, where V_zz is the largest principal value in size of the electric field gradient at the nucleus, with the atoms at rest and no spin. η is that tensor's asymmetry, from 0 to 1, and near 1 the sign of C_Q means little. Q is 2.85783 for ²H, −25.58 for ¹⁷O, 772 for ¹¹⁵In, 107 for ⁷¹Ga and 122 for ⁶⁷Zn, in mb (Pyykkö, Mol. Phys. 116, 1328, 2018), the last good to 8%. The cores are frozen, so their polarisation is left out. Semicore r²SCAN frees the s and p shells under the metals' d shells, with their _sv_GW potentials at 520 eV. In, Ga and Zn count as bonded to O within 2.65, 2.35 and 2.5 Å, and to H within 2.45, 2.2 and 2.25, and H to O within 1.3.", "film's_making": "The film is modelled by 8 cubic, periodic and stoichiometric cells of 168 atoms, with no surface and no hydrogen of their own. A learned potential cooled each from a melt, at 3 K/ps from 1,900 to 700 K, at no pressure. r²SCAN relaxed the cells to zero pressure, though a cube keeps a shear stress of about 1 GPa, and aged them: it put a vacancy (neutral, and +2) or a proton at each O, or a hydride beside each metal atom, relaxed, undid that and relaxed again, and kept any form that was over 0.04 eV lower with no O–O or metal–metal bond. A wider search can still find lower ones. A sputtered or ALD film isn't made so, and its structure may differ.", "known_errors": "Against PySCF's r²SCAN with all electrons in 11 small molecules, the gradients at In, Ga and Zn were on average 10 to 12% too small with the usual potentials, and 2 to 4% with semicore ones, which free the next s and p shells. With either they were about 4% too small at O, and 3% too large at H. In four cells of amorphous InGaZnO₄, semicore potentials raised In's by 10%, Ga's by 9% and Zn's by 4%. No value here is corrected for that. In five defects' cells with the usual potentials, a cutoff of 600 eV or four k-points moved an element's in r²SCAN by under 1% on average. No larger cell was tried, and no second code has repeated a film.", "lab_check": "Against seven measured couplings of Zn, Ga and O in crystalline oxides and hydroxides, r²SCAN's median miss was 20%, which misses our bar of 15%, LAK's 20% and HSE06's 18%. r²SCAN's were 20 to 26% too small at three Ga, 43% at the one Zn, and up to 17% too large at three O. With semicore potentials, which we tried afterwards, its median miss was 18%. We found none at In or H, or in a film.", "summary_of": "Quadrupole couplings", "density_g/cm³": 5.88, "cells": 8, "the mean size of ¹¹⁵In's C_Q over a cell's atoms, in MHz": {"values": 8, "mean": {"r²SCAN": 206, "LAK": 204, "HSE06": 217, "semicore r²SCAN": 223}, "standard_deviation": {"r²SCAN": 14, "LAK": 14, "HSE06": 15, "semicore r²SCAN": 15}, "least": {"r²SCAN": 181, "LAK": 179, "HSE06": 191, "semicore r²SCAN": 196}, "most": {"r²SCAN": 227, "LAK": 225, "HSE06": 239, "semicore r²SCAN": 247}}, "the mean size of ¹⁷O's C_Q over a cell's atoms, in MHz": {"values": 8, "mean": {"r²SCAN": 3.64, "LAK": 3.41, "HSE06": 3.79, "semicore r²SCAN": 3.64}, "standard_deviation": {"r²SCAN": 0.15, "LAK": 0.14, "HSE06": 0.16, "semicore r²SCAN": 0.15}, "least": {"r²SCAN": 3.33, "LAK": 3.12, "HSE06": 3.47, "semicore r²SCAN": 3.33}, "most": {"r²SCAN": 3.84, "LAK": 3.59, "HSE06": 4.0, "semicore r²SCAN": 3.85}}, "the mean size of ⁶⁷Zn's C_Q over a cell's atoms, in MHz": {"values": 8, "mean": {"r²SCAN": 21.6, "LAK": 22.0, "HSE06": 22.2, "semicore r²SCAN": 22.4}, "standard_deviation": {"r²SCAN": 1.1, "LAK": 1.1, "HSE06": 1.1, "semicore r²SCAN": 1.1}, "least": {"r²SCAN": 20.6, "LAK": 20.9, "HSE06": 21.3, "semicore r²SCAN": 21.3}, "most": {"r²SCAN": 24.0, "LAK": 24.5, "HSE06": 24.7, "semicore r²SCAN": 25.0}}, "the mean size of ⁷¹Ga's C_Q over a cell's atoms, in MHz": {"values": 8, "mean": {"r²SCAN": 15.8, "LAK": 15.9, "HSE06": 16.5, "semicore r²SCAN": 17.3}, "standard_deviation": {"r²SCAN": 0.9, "LAK": 0.9, "HSE06": 1.0, "semicore r²SCAN": 1.0}, "least": {"r²SCAN": 14.6, "LAK": 14.6, "HSE06": 15.2, "semicore r²SCAN": 15.9}, "most": {"r²SCAN": 17.6, "LAK": 17.6, "HSE06": 18.2, "semicore r²SCAN": 19.1}}}